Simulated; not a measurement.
{"formula": "Sc2RuCu2", "space_group": "I4/mmm", "property": "Mössbauer parameters", "of": {"nucleus": "99Ru"}, "method": {"name": "r²SCAN", "program": "dft", "known_error": "In our tests its isomer shifts missed 11 measured ones by 0.06 mm/s on average, of a range of 1.9."}, "notes": ["The parameters are for atoms at rest. Velocities are for the γ ray of 89.4 keV. The coupling is eQVzz, for the excited level's tabulated quadrupole moment Q of +231 mb (Stone, IAEA, INDC(NDS)-0833, 2021).", "The isomer shift is against Ru metal, from the density at the nucleus by a straight line that is fitted to the measured shifts of 11 sites. Four of those are complex ions, which we calculated in salts of our own choice. We haven't compared this nucleus's calculated couplings with measured ones."], "structure": {"cell": {"a": 3.228, "c": 14.888}, "sites": [["Sc", "4e", 0, 0, 0.3968], ["Ru", "2a", 0, 0, 0], ["Cu", "4e", 0, 0, 0.2111]], "relaxed_in": "r²SCAN", "starting_structure": "a guess, made by putting other elements into another crystal's structure, and relaxing or resizing it with learned potentials"}, "values": {"sites": {"Ru": {"isomer_shift_mm_per_s": -0.05, "quadrupole_coupling_mm_per_s": 0.28, "Vzz_1e21_V_per_m2": 3.58, "asymmetry": 0, "Vzz_axis": "along c"}}}, "ground_state": {"method": "r²SCAN", "program": "dft", "energy_above_hull_meV_per_atom": 0, "magnetic_order": "none"}, "notes_on_the_results": {"notes": ["By Löwdin's projections, Ru's d orbitals hold 7.59 electrons, and dxy + dx²−y² − (dxz + dyz)/2 − dz² is −0.04, with z along the axis of Vzz. These counts move charge from anions to cations, so they compare only between sites with like neighbours, and to about 0.03 electron. A positive imbalance makes Vzz more positive, but uneven p orbitals, which aren't counted, often outweigh it."]}, "run_times": {"this_property": ["r²SCAN single point with electric field gradients, 2 runs (5 atoms): 17 s (2,352 k-points) and 40 s (5,400 k-points) on 4 vCPUs (AMD EPYC).", "r²SCAN single point (5 atoms, 1,125 k-points): 10 s on 4 vCPUs (AMD EPYC).", "Together these used 4.5 vCPU-minutes."]}}